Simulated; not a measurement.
{"formula": "Rb2HgTcCl6", "space_group": "C2/m", "property": "band gap", "method": {"name": "HSE06, without phonons or spin–orbit coupling", "program": "dft", "known_error": "In our one test on a magnet of a 4d or 5d metal HSE06's gap was about 2 eV wider than the measured one, and in 44 magnetic insulators of 3d metals it missed by 0.7 eV on average."}, "notes": ["Whether the gap is direct is judged in the zone of the magnetic cell, which is twice as large as the crystal's primitive cell and folds its bands.", "Spin–orbit coupling, which is left out, may change this gap.", "The remaining notes are on the crystal's structure and ground state.", "r²SCAN+rVV10 can choose the wrong magnetic order, or give one to a crystal that really has none."], "structure": {"cell": {"a": 11.982, "b": 6.923, "c": 9.422, "beta": 112.54}, "sites": [["Rb", "4i", 0.2899, 0, 0.3515], ["Hg", "2a", 0, 0, 0], ["Tc", "2c", 0, 0, 0.5], ["Cl", "4i", 0.2072, 0, 0.6621], ["Cl", "8j", 0.0355, 0.2415, 0.345]], "relaxed_in": "r²SCAN+rVV10", "starting_structure": "a calculated one from the Open Quantum Materials Database"}, "values": {"band_gap_eV": 2.4, "gap_type": "indirect", "least_direct_gap_eV": 2.49, "band_gap_with_spin_orbit_eV": null}, "ground_state": {"method": "r²SCAN+rVV10", "program": "dft", "energy_above_hull_meV_per_atom": 121, "band_gap_eV": 1.7, "band_gap_with_spin_orbit_eV": 1.68, "magnetic_order": "antiferromagnetic"}, "notes_on_the_results": {"notes": ["HSE06 with spin–orbit coupling isn't set up here for magnets. The change that the coupling makes in r²SCAN+rVV10 would leave a gap of 2.38 eV, but what it does to this partly filled shell there needn't hold in HSE06.", "The remaining notes are on the crystal's structure and ground state.", "The crystal's relaxation began in space group R-3 with 10 atoms in the primitive cell, and didn't keep that symmetry."]}, "run_times": {"this_property": ["HSE06 single point with band energies (20 atoms, 12 k-points, bands at 8 k-points, spin-polarised): 1.7 min on 32 vCPUs (Intel Xeon)."]}}